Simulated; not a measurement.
{"formula": "NiSeO2", "space_group": "P1", "property": "magnetic ground state among collinear orders", "method": {"name": "r²SCAN+U (U = 2.4 eV on Ni)", "program": "dft", "known_error": "On oxides and halides with a U in our tests, it told rightly whether a magnet has a net moment or is an antiferromagnet in 158 of 184, missed measured ordered moments by 0.3 μB on average, and gave an order to 10 of 11 that really have none. Its competing phases and elements may have used any of our builds. Put on one zero, their energies agreed within 0.13 meV per atom in nine of ten, but about one magnetic run in fifty ended in another state."}, "notes": ["The moments are spins alone, and a site's is that within a sphere whose radius is about 0.4 of its atom's shortest bond.", "A label such as Ni1 counts that element's sites, in the structure's order.", "In our tests on oxides of divalent Mn or Ni, the gap in r²SCAN with a U was mostly too narrow, by up to 1.8 eV."], "caution": "Some of these results are doubtful; see the notes after them.", "values": {"magnetic_order": "antiferromagnetic", "kind_of_order_is_decided_in_this_method": true, "net_moment_μB_per_formula_unit": 0.0, "site_moments_μB": {"Ni1": [1.49, -1.49], "Ni2": [1.62, -1.62]}, "list_of_orders": [{"order": "the ground state's order (spins opposed in all of the Ni1–Ni2 pairs at 3.54 Å, all of the Ni1–Ni1 pairs at 3.56 Å, none of the Ni1–Ni2 pairs at 3.83 Å and all at 3.90 Å)", "energy_meV_per_magnetic_atom": -44}, {"order": "spins opposed in all of the Ni1–Ni2 pairs at 3.54 Å, all of the Ni1–Ni1 pairs at 3.56 Å, all of the Ni1–Ni2 pairs at 3.83 Å and all at 3.90 Å", "energy_meV_per_magnetic_atom": -43}, {"order": "spins opposed in none of the Ni1–Ni2 pairs at 3.54 Å, all of the Ni1–Ni1 pairs at 3.56 Å, all of the Ni1–Ni2 pairs at 3.83 Å and all at 3.90 Å", "energy_meV_per_magnetic_atom": -42}, {"order": "parallel spins", "energy_meV_per_magnetic_atom": 0}]}, "structure": {"cell": {"a": 3.551, "b": 5.458, "c": 7.013, "alpha": 82.56, "beta": 62.29, "gamma": 94.15}, "sites": [["Ni", "1a", 0, 0, 0], ["Ni", "1a", 0.5244, 0.3793, 0.4029], ["Se", "1a", 0.2404, 0.8917, 0.2679], ["Se", "1a", 0.8688, 0.4967, 0.859], ["O", "1a", 0.1924, 0.2857, 0.7199], ["O", "1a", 0.2106, 0.7567, 0.8008], ["O", "1a", 0.0571, 0.5617, 0.3913], ["O", "1a", 0.8372, 0.3341, 0.1015]], "relaxed_in": "r²SCAN+U (U = 2.4 eV on Ni)", "starting_structure": "a calculated one from the Alexandria database"}, "ground_state": {"method": "r²SCAN+U", "program": "dft", "energy_above_hull_meV_per_atom": 266}, "notes_on_the_results": {"notes": ["By their coarse meshes of k-points, the list's energies can be several meV off.", "The crystal's relaxation moved far from the starting structure.", "Started from a learned potential's guess instead, DFT relaxes the crystal into another form, with space group P1 and 15.11 Å³ per atom, which is 7 meV per atom lower, and which the energy above the hull doesn't count. That form is antiferromagnetic, with moments of up to 1.61 μB within atomic spheres.", "Spins are opposed in all of the Ni1–Ni1 pairs at 3.55 Å and in all of the Ni2–Ni2 pairs at 3.55 Å. The spins form (1 −1 1) layers 1.4 to 1.7 Å apart, two up and two down. The pairs that O bridges at over 140° are Ni–O–Ni at 3.90 Å (146°), all opposed.", "This is the lowest state found from 22 collinear starts. The list's distances and energies, per Ni, are from rougher runs with fewer k-points, on the structure relaxed from parallel spins. With the two compared states relaxed and with the full k-points, this state lies 46 meV per Ni below parallel spins. The list leaves out further states, from −42 up.", "The electrons with a U may settle in several states, and this is the lowest that a search found in this cell."]}}